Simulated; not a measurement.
{"formula": "AgCuHgSiSe4", "space_group": "I-4", "property": "spin–orbit splittings at the band edges", "method": {"name": "r²SCAN with spin–orbit coupling", "program": "dft", "known_error": "In our tests on 11 semiconductors with no atom heavier than tellurium, r²SCAN's split-off energies were typically 5% under the measured ones (in Carrier and Wei, arXiv:cond-mat/0403409), while its gaps are usually too narrow, and its spin splittings have had only one test against measurement (Sakano et al., arXiv:1205.3005)."}, "notes": ["The bands, and so the gap, were made self-consistent with spin–orbit coupling, with no atom moved.", "The remaining notes are on the crystal's structure and ground state.", "The ground state's two gaps alone don't show whether spin–orbit coupling has inverted the bands.", "r²SCAN puts Cu's and Ag's filled d levels too high, so such a compound's gap is typically 0.6 to 1.1 eV too narrow, and can close."], "caution": "Some of these results are doubtful; see the notes after them.", "values": {"r²SCAN_gap_without_the_coupling_eV": 0.17, "r²SCAN_gap_with_the_coupling_eV": 0.13, "valence_top_at": "Γ", "conduction_bottom_at": "Γ", "valence_split_off_energy_eV": 0.12, "valence_spin_splitting_meV": 1, "valence_spin_splitting_coefficient_α_eV_Å": 0.28, "conduction_spin_splitting_meV": 1, "conduction_spin_splitting_coefficient_α_eV_Å": 0.35}, "structure": {"cell": {"a": 5.863, "c": 11.213}, "sites": [["Ag", "2a", 0, 0, 0], ["Cu", "2b", 0, 0, 0.5], ["Hg", "2c", 0, 0.5, 0.25], ["Si", "2d", 0, 0.5, 0.75], ["Se", "8g", 0.2034, 0.2641, 0.625]], "relaxed_in": "r²SCAN", "starting_structure": "a calculated one from the Open Quantum Materials Database"}, "ground_state": {"method": "r²SCAN", "program": "dft", "energy_above_hull_meV_per_atom": 8, "magnetic_order": "none"}, "notes_on_the_results": {"notes": ["r²SCAN's gap with the coupling, 0.13 eV, is well under HSE06's with spin–orbit coupling, 0.78, which can make the spin splittings many times too large.", "Without the coupling, the valence edge at Γ has three levels within 113 meV. With it, the second pair of levels there lies 42 meV lower than the first, and the third 182 meV lower. That fits one threefold level which the crystal field has split, with a split-off energy of 120 meV, though the levels' orbitals weren't examined.", "Without the coupling, the conduction edge isn't a threefold level that lies clear of the other bands, so it gets no split-off energy.", "Spins at the valence edge: the band's two branches lie 1.1 meV apart. Near Γ they part by 2αk, with a linear coefficient α of 0.28 eV Å across [0 0 1] and next to nothing along it. The two branches carry next to no spin. What they have is about 2% of a full spin, and its share on one axis, 50%, doesn't count.", "Spins at the conduction edge: the band's two branches lie 1.4 meV apart. Near Γ they part by 2αk, with a linear coefficient α of 0.35 eV Å across [0 0 1] and next to nothing along it. The spins turn the opposite way to k as k goes round the point, in Dresselhaus's pattern. Their component along any one axis makes up at most 50% of their squared length, with each direction of k weighted by its splitting squared."]}, "run_times": {"this_property": ["r²SCAN+SOC single point with band energies (8 atoms, 75 k-points, with a search for the band edges): 2.2 min on 16 vCPUs (AMD EPYC)."]}}